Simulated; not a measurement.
{"formula": "Cr3Mn5", "space_group": "Cmmm", "property": "orbital make-up of the electronic states", "method": {"name": "r²SCAN, with Löwdin's projections of the states", "program": "our DFT code", "known_error": "In our tests on 61 crystals, our DFT code and VASP agreed within 0.05 eV on a centre and 1 point on a share nine times in ten, but another choice of orbitals often changes a share by 10 to 60% of itself, and typically moves a centre by 0.1 eV, or by 0.3 for an early metal's d and 0.7 for a metal's p."}, "notes": ["Our DFT code projects the states on free atoms' orbitals, made orthogonal by Löwdin's method, and our own script averages over energy, so counts and shares are approximate.", "A shell's centre is the mean energy of the middle 80% of its filled states, over all its element's atoms, and its marks are the means around their 10% and 90% points. Its count includes its share of the bonds, so a formally empty shell has one too.", "Energies are from the Fermi level, and states are counted down to −12 eV, or −17 for Cr 3d. A shell may have gaps between its marks, so its centre is a mean and needn't be a level. Weight in a distant band can pull a mark far out, and the centre too.", "Densities of states are of both spins, and are converged to about 5%, except beside narrow peaks and in dips. Those at the Fermi level are averaged over about 0.1 eV, so beside a steep edge they take in its tail.", "The rest of the states lies in shells that aren't named, such as most elements' outer s, or in no orbital, as between the atoms. Most metals' empty p shells aren't projected on, so their neighbours' counts and shares take in part of that weight.", "The remaining notes are on the crystal's structure and ground state.", "r²SCAN puts the magnetic metals Cr, Fe and Co too low in energy beside many of their compounds, so one that has been made can seem unstable, most of all where that element is among its competing phases.", "r²SCAN can give a metal moments that are too large, or that the real one lacks, and can choose the wrong order.", "r²SCAN's large moments on Cr or Mn made several metals' volumes over 5% too large in our tests."], "caution": "The crystal's structure or ground state is in some doubt; see the notes after the results.", "values": {"filled_shells": {"Cr 3d": {"electrons_per_atom": 5.1, "centre_eV": -2.67, "lower_mark_eV": -4.2, "upper_mark_eV": -1.2}, "Mn 3d": {"electrons_per_atom": 5.6, "centre_eV": -3.51, "lower_mark_eV": -4.6, "upper_mark_eV": -1.7}}, "states_at_the_fermi_level_per_eV_per_atom": 0.52, "mean_states_per_eV_per_atom_in_ranges_from_the_fermi_level": {"−1.5 to 0 eV": 0.51, "−0.3 to 0 eV": 0.54, "0 to 0.3 eV": 0.6, "0 to 1.5 eV": 1.36}, "shares_at_the_fermi_level_percent": {"Mn 3d": 38, "Cr 3d": 34, "the rest": 27}, "states_at_the_fermi_level_per_eV_per_atom_of_its_element": {"Cr 3d": 0.47, "Mn 3d": 0.32}}, "structure": {"cell": {"a": 6.038, "b": 8.736, "c": 4.364}, "sites": [["Cr", "2a", 0, 0, 0], ["Cr", "4j", 0, 0.2471, 0.5], ["Mn", "2b", 0.5, 0, 0], ["Mn", "4e", 0.25, 0.25, 0], ["Mn", "4h", 0.2511, 0, 0.5]], "relaxed_in": "r²SCAN", "starting_structure": "a calculated one from the Alexandria database"}, "ground_state": {"method": "r²SCAN", "program": "our DFT code", "energy_above_hull_meV_per_atom": 17, "magnetic_order": "ferrimagnetic", "kind_of_order_is_decided_in_this_method": false}, "notes_on_the_results": {"notes": ["Within 1.5 eV of the Fermi level the density of states, per eV and atom and averaged over about 0.1 eV, is highest (2.07) at +0.90 eV. Within 1.5 eV of the Fermi level it is lowest (0.35) at −1.00 eV.", "The remaining notes are on the crystal's structure and ground state.", "The magnetic order is undecided, since the lowest states are too close to rank with confidence."]}, "run_times": {"this_property": ["Our DFT code, r²SCAN single point with density of states (8 atoms, 392 k-points, 2,535-point k-mesh for the density of states, spin-polarised): 31 s on 16 vCPUs (AMD EPYC)."]}}